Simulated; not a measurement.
{"formula": "ScFe6Ge6", "space_group": "P6/mmm", "property": "surface energy and work function", "of": {"face": "(1 0 -1 1)", "termination": "half a plane of Sc, with Ge at 0.64 Å beneath it as cut"}, "method": {"name": "r²SCAN on a slab", "program": "dft", "known_error": "In our r²SCAN tests on four faces of Fe and Ni, work functions were 0.25 to 1.0 eV too low, and Fe's mean surface energy matched measurement; other magnets' are untested."}, "notes": ["The slab was started in the crystal's magnetic order, and no other was tried at the face.", "The surface stress is rough: in our test on one face of a metal, it went from 0.8 to 1.9 N/m with the mesh and the thickness.", "The moments are sizes, for each element's outermost atoms, however deep those lie. Each is within a sphere whose radius is about 0.4 of its atom's shortest bond, so a change in that bond at the face changes the value by that alone.", "The cut leaves half of one plane on each side, and a face that ends in a whole plane can have very different values.", "The slab is bare and stoichiometric. A learned potential (PET-OMat) chose its cut and starting positions, from which r²SCAN relaxed it. A reconstruction may have been missed, and no other thickness was tried.", "The remaining notes are on the crystal's structure and ground state.", "r²SCAN can give a metal moments that are too large, or that the real one lacks, and can choose the wrong order."], "structure": {"cell": {"a": 5.065, "c": 8.101}, "sites": [["Sc", "1a", 0, 0, 0], ["Fe", "6i", 0.5, 0, 0.2491], ["Ge", "2c", "1/3", "2/3", 0], ["Ge", "2d", "1/3", "2/3", 0.5], ["Ge", "2e", 0, 0, 0.3414]], "relaxed_in": "r²SCAN", "starting_structure": "a calculated one from the Materials Project", "slab": {"atoms": 78, "thickness_A": 11.6, "surface_cell": {"a": 9.55, "b": 10.13, "gamma": 105.4}}}, "values": {"surface_energy_J_per_m2": 1.59, "work_function_eV": 3.95, "tensile_surface_stress_averaged_over_directions_N_per_m": 1.8, "outer_atoms_move_out_from_slab_middle_A": {"Sc": -0.23}, "moment_within_spheres_of_topmost_atoms_μB": {"Fe": 2.69}, "their_moment_within_spheres_in_the_crystal_μB": {"Fe": 2.51}}, "ground_state": {"method": "r²SCAN", "program": "dft", "energy_above_hull_meV_per_atom": 0, "magnetic_order": "antiferromagnetic"}, "notes_on_the_results": {"notes": ["The cut breaks 21.4 Fe–Ge (2.49 to 2.64 Å), 12.9 Sc–Fe (3.24 Å), 8.6 Fe–Fe (2.53 Å) and 8.6 Sc–Ge (2.77 to 2.92 Å) bonds per nm², for the two new faces together.", "Another cut of this face gives 1.46 J/m²."]}, "run_times": {"this_property": ["The learned potential PET-OMat, first guess at the structure, which DFT may not use (13 atoms): 7 s on 4 vCPUs (Intel Xeon).", "The learned potential PET-OMat, screening and relaxations of candidate slabs, 3 runs (at most 96 atoms): from 74 s (1 face) to 2.9 min (12 faces) on 16 vCPUs (AMD EPYC), summing to 5.6 min.", "r²SCAN relaxation in a fixed cell, 4 runs (spin-polarised, cell with vacuum): from 40 s (26 atoms, 64 k-points, 5 steps) to 7.1 min (39 atoms, 32 k-points, 8 steps) on 16 vCPUs (AMD EPYC), summing to 15 min.", "r²SCAN single point, 3 runs (spin-polarised): from 65 s (13 atoms, 968 k-points) to 3.8 min (13 atoms, 1,155 k-points) on 4 vCPUs (AMD EPYC 9R45), summing to 6.0 min.", "r²SCAN single point, 5 runs (spin-polarised): from 2.5 min (39 atoms, 66 k-points, cell with vacuum) to 3.6 min (13 atoms, 1,122 k-points) on 16 vCPUs, summing to 16 min.", "r²SCAN relaxation in a fixed cell (78 atoms, 16 k-points, spin-polarised, cell with vacuum, 6 steps): 7.6 min on 16 vCPUs (AMD EPYC).", "r²SCAN single point, 2 runs (spin-polarised): 5.3 min (26 atoms, 612 k-points) and 8.8 min (78 atoms, 36 k-points, cell with vacuum) on 16 vCPUs (AMD EPYC).", "Together these used 16 vCPU-hours.", "These runs were for 5 cuts of its faces together."]}}